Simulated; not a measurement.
{"formula": "CaBi2O4", "space_group": "Pnma", "property": "electric field gradients and quadrupole couplings", "method": {"name": "r²SCAN", "program": "dft", "known_error": "In our tests on 74 crystals, 83 quadrupole couplings of various elements lay typically 10% from the measured ones, and within 25% four times in five, though small ones can be far off."}, "notes": ["The gradients are for atoms at rest. Vzz is the tensor's principal value of largest size. A coupling is the size of eQVzz/h, for the isotope's tabulated quadrupole moment Q (Stone, IAEA, INDC(NDS)-0833, 2021, and for Bi arXiv:2503.19488). A site's number counts its element's sites in the structure's order. The gradients are calculated with harder PAW data than usual, which can change the gradients at elements other than Bi by about a tenth.", "Spin–orbit coupling is left out, which can move the gradients at and beside Bi. In our tests it moved some heavy elements' by next to nothing, and Bi's in Bi₂Se₃ by over half.", "The remaining notes are on the crystal's structure and ground state.", "With spin–orbit coupling a gap in r²SCAN is usually too narrow, so it needn't be nearer the real one than the gap without."], "values": {"sites": {"Ca": {"Vzz_1e21_V_per_m2": 3.09, "asymmetry": 0.55, "isotope": "43Ca", "quadrupole_coupling_size_MHz": 3.05, "highest_NQR_line_MHz": 0.632}, "Bi1": {"Vzz_1e21_V_per_m2": -15.5, "asymmetry": 0.58, "Vzz_axis": "at 43° to its shortest bond (to O)", "isotope": "209Bi", "quadrupole_coupling_size_MHz": 158, "highest_NQR_line_MHz": 25.7}, "Bi2": {"Vzz_1e21_V_per_m2": -39.7, "asymmetry": 0.19, "Vzz_axis": "towards a neighbouring O", "isotope": "209Bi", "quadrupole_coupling_size_MHz": 405, "highest_NQR_line_MHz": 67.3}, "O1": {"Vzz_1e21_V_per_m2": -1.37, "asymmetry": 0.23, "isotope": "17O", "quadrupole_coupling_size_MHz": 0.849, "highest_NQR_line_MHz": 0.252}, "O2": {"Vzz_1e21_V_per_m2": 5.43, "asymmetry": 0.04, "isotope": "17O", "quadrupole_coupling_size_MHz": 3.36, "highest_NQR_line_MHz": 1.01}, "O3": {"Vzz_1e21_V_per_m2": -5.05, "asymmetry": 0.59, "isotope": "17O", "quadrupole_coupling_size_MHz": 3.13, "highest_NQR_line_MHz": 0.886}, "O4": {"Vzz_1e21_V_per_m2": 4.55, "asymmetry": 0.75, "isotope": "17O", "quadrupole_coupling_size_MHz": 2.81, "highest_NQR_line_MHz": 0.776}}}, "structure": {"cell": {"a": 10.304, "b": 3.409, "c": 12.03}, "sites": [["Ca", "4c", 0.2467, 0.25, 0.1382], ["Bi", "4c", 0.4086, 0.25, 0.3838], ["Bi", "4c", 0.418, 0.25, 0.8875], ["O", "4c", 0.1875, 0.25, 0.5066], ["O", "4c", 0.2524, 0.25, 0.782], ["O", "4c", 0.449, 0.25, 0.5929], ["O", "4c", 0.4772, 0.25, 0.2062]], "relaxed_in": "r²SCAN", "starting_structure": "a calculated one from the Alexandria database"}, "ground_state": {"method": "r²SCAN", "program": "dft", "energy_above_hull_meV_per_atom": 114, "magnetic_order": "none"}, "notes_on_the_results": {"notes": ["By Löwdin's projections, Bi1's p orbital along the axis of Vzz holds 0.60 electrons, and the two across it 0.55 each on average; Bi2's p orbital along the axis of Vzz holds 0.63 electrons, and the two across it 0.56 each on average. These counts move charge from anions to cations, so they compare only between sites with like neighbours, and to about 0.03 electron. In our tests an imbalance of under 0.2 electron followed the gradient poorly.", "The remaining notes are on the crystal's structure and ground state.", "The crystal lies 114 meV per atom above another structure of this formula, one from the Materials Project in space group C2/c.", "Without spin–orbit coupling, a wide gap in r²SCAN of an oxide of Bi is typically within about 10% of the measured edge of absorption."]}, "run_times": {"this_property": ["r²SCAN single point with electric field gradients (28 atoms, 108 k-points, 800 eV cutoff): 48 s on 16 vCPUs (Intel Xeon).", "r²SCAN single point (28 atoms, 108 k-points): 23 s on 16 vCPUs (Intel Xeon).", "Together these used 19 vCPU-minutes."]}}